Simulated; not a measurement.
{"formula": "AgAlS2", "space_group": "I-42d", "property": "lattice thermal conductivity", "of": {"temperature_K": 300}, "method": {"name": "the phonons' Boltzmann equation with three-phonon, four-phonon and isotope scattering, and wave-like tunnelling between branches, on forces from r²SCAN", "program": "The DFT code, phono3py 4.13 and FourPhonon 1.3, with our own scripts for the force constants", "known_error": "In our test of r²SCAN near 300 K on 7 crystals with such strongly damped phonons, it was typically a factor of 1.4 from the measured value, and mostly too low."}, "notes": ["The conductivity is a mean over directions, for the perfect lattice as it is at 0 K, whether or not that survives to this temperature.", "The force constants were fitted to the forces in 140 randomly displaced supercells, with Born charges found by perturbation theory with r²SCAN.", "The strongest bonds set the cubic forces' share, which says little of a loosely held atom.", "The carriers' medians are weighted by the heat that each mode carries, and that of the free path needn't be the product of the other two. These medians follow whichever modes still carry the heat, so more scattering can raise them.", "Branches are counted from the lowest at each wavevector.", "The phonons' mesh has 1,210 wavevectors, and a listed mode's share of the heat is that of all its equivalent wavevectors together. The modes nearest Γ also stand for the longer waves that the mesh misses, so their shares, and those of the lowest frequencies, depend on the mesh. The four-phonon rates are sampled at random, so the lifetime and share of a mode that is scattered mostly that way can be far off.", "Tunnelling between branches is in the conductivity, and is left out of the shares of the heat and of the medians.", "The grains' walls are taken to scatter every phonon. The values by axis within one grain have the bulk crystal's tunnelling.", "Wavevectors q are in the reciprocal axes of the conventional cell.", "The remaining notes are on the crystal's structure and ground state.", "r²SCAN puts Cu's and Ag's filled d levels too high, so such a compound's gap is typically 0.6 to 1.1 eV too narrow, and can close."], "caution": "Some of these results are doubtful; see the notes after them.", "values": {"conductivity_W_per_m_K": 1.2, "conductivity_by_axis_W_per_m_K": {"a": 1.3, "b": 1.3, "c": 1.1}, "isotopically_pure_conductivity_W_per_m_K": 1.2, "conductivity_in_100_nm_grains_W_per_m_K": 0.95, "conductivity_by_axis_within_one_100_nm_grain_W_per_m_K": {"a": 0.96, "b": 0.96, "c": 0.93}, "frequency_below_which_heat_is_carried_in_100_nm_grains_cm-1": {"50%": 48, "90%": 343}, "percent_of_heat_by_the_lowest_three_branches_in_100_nm_grains": 48, "lattice_thermal_diffusivity_mm2_per_s": 0.72, "isochoric_heat_capacity_MJ_per_m3_K": 1.71, "heat_carriers": {"median_free_path_nm": 11, "median_speed_km_per_s": 1.7, "median_lifetime_ps": 7.2, "percent_of_heat_capacity_that_carries_half_the_heat": 1.0}, "frequency_below_which_heat_is_carried_cm-1": {"50%": 35, "90%": 316}, "percent_of_heat_by_frequency_cm-1": {"0 to 50": 64, "50 to 100": 10, "100 to 150": 8, "150 to 200": 4, "200 to 250": 3, "250 to 300": 0, "300 to 350": 6, "350 to 400": 2, "over 400": 4}, "percent_of_heat_by_branch": {"1": 19, "2": 29, "3": 12, "4": 4, "5": 5, "6": 3, "7 to 24": 27}, "modes_that_carry_the_most_heat": [{"branch": 2, "at": "q = (1/11, 0, 0)", "equivalent_wavevectors": 4, "frequency_cm-1": 13, "speed_km_per_s": 2.5, "lifetime_ps": 180, "percent_of_heat": 14.3}, {"branch": 3, "at": "q = (1/11, 0, 0)", "equivalent_wavevectors": 4, "frequency_cm-1": 25, "speed_km_per_s": 4.6, "lifetime_ps": 18, "percent_of_heat": 4.6}, {"branch": 1, "at": "q = (1/11, 0, 1/5)", "equivalent_wavevectors": 8, "frequency_cm-1": 15, "speed_km_per_s": 1.7, "lifetime_ps": 48, "percent_of_heat": 3.7}, {"branch": 3, "at": "q = (0, 0, 1/5)", "equivalent_wavevectors": 2, "frequency_cm-1": 28, "speed_km_per_s": 3.7, "lifetime_ps": 24, "percent_of_heat": 2.8}, {"branch": 2, "at": "q = (2/11, 0, 0)", "equivalent_wavevectors": 4, "frequency_cm-1": 26, "speed_km_per_s": 2.1, "lifetime_ps": 53, "percent_of_heat": 2.3}, {"branch": 1, "at": "q = (1/11, 1/11, 1/5)", "equivalent_wavevectors": 8, "frequency_cm-1": 19, "speed_km_per_s": 1.7, "lifetime_ps": 32, "percent_of_heat": 2.0}, {"branch": 2, "at": "q = (2/11, 1/11, 1/5)", "equivalent_wavevectors": 16, "frequency_cm-1": 28, "speed_km_per_s": 2.0, "lifetime_ps": 13, "percent_of_heat": 2.0}, {"branch": 1, "at": "q = (1/11, 0, 0)", "equivalent_wavevectors": 4, "frequency_cm-1": 12, "speed_km_per_s": 2.2, "lifetime_ps": 23, "percent_of_heat": 1.5}], "heat_capacity_weighted_anharmonic_linewidth_percent_of_frequency": 4.3, "cubic_forces_at_classical_thermal_displacements_percent_of_harmonic": 21, "four_phonon_percent_of_heat_carrying_phonons_scattering": 31, "tunnelling_percent_of_conductivity": 14}, "structure": {"cell": {"a": 5.73, "c": 10.345}, "sites": [["Ag", "4a", 0, 0, 0], ["Al", "4b", 0, 0, 0.5], ["S", "8d", 0.2952, 0.25, 0.125]], "relaxed_in": "r²SCAN", "starting_structure": "a calculated one from the Open Quantum Materials Database"}, "ground_state": {"method": "r²SCAN", "program": "dft", "energy_above_hull_meV_per_atom": 0, "magnetic_order": "none"}, "notes_on_the_results": {"notes": ["The conductivity would be 49% higher without four-phonon scattering, and unchanged in the relaxation-time approximation.", "Our own correction for the longest sound waves, which phono3py's mesh samples poorly, gives 11% of the conductivity.", "Tunnelling isn't calculated again for the mean values without four-phonon scattering, with one isotope of each element and in grains, but is held at 0.17 W/(m K).", "By the fitted force constants, the lowest optical mode at Γ is 38 cm⁻¹, moving the atoms mostly perpendicular to c, with 84% of its kinetic energy on Ag and 14% on S; and the lowest mode of the waves that double the cell, at q = (1/2, 0, 1/2), is 35 cm⁻¹, with 78% of its kinetic energy on Ag and 17% on S. Under 40 cm⁻¹ the fit can be off by tens of cm⁻¹, and can hide a weak instability.", "At 300 K its phonons are strongly damped. Heat then also shifts their frequencies, which is left out, and can change the value by a third or more.", "A separate calculation of its harmonic spectrum, by frozen waves, found no imaginary mode at its own wavevectors.", "The remaining notes are on the crystal's structure and ground state.", "The crystal's relaxation began in space group Cc with 8 atoms in the primitive cell, and ended within 0.03 Å of the higher symmetry of space group I-42d."]}, "run_times": {"this_property": ["Drawing of randomly displaced supercells: 1 s on 4 vCPUs (Intel Xeon).", "r²SCAN single point, 68 runs: from 8 s (40 atoms, 9 k-points) to 15 s (40 atoms, 12 k-points) on 16 vCPUs (AMD EPYC), summing to 13 min.", "r²SCAN single point, 76 runs: from 12 s (24 atoms, 12 k-points) to 26 s (32 atoms, 12 k-points) on 4 vCPUs (AMD EPYC), summing to 23 min.", "r²SCAN DFPT permittivity and Born charges with their ground state (8 atoms, 100 k-points, further k-points of its own for the field's response): 32 s on 16 vCPUs (AMD EPYC).", "phono3py and FourPhonon, phonon Boltzmann transport with three-phonon scattering and randomly sampled four-phonon processes, after a fit of force constants to given forces (8 atoms, 1,210 three-phonon q-points): 2.5 min on 16 vCPUs (AMD EPYC).", "Together these used 5.7 vCPU-hours."]}}